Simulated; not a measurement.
{"formula": "Sr3EuZr4O12", "space_group": "Pm", "property": "band gap", "method": {"name": "HSE06, without phonons or spin–orbit coupling", "program": "our DFT code", "known_error": "In our tests on three rock-salt chalcogenides of divalent europium, HSE06's gap was 1 to 1.5 eV narrower than the measured one, and we have no test on its other compounds."}, "notes": ["The least direct gap is taken within one spin.", "With divalent europium this gap depends on the code: VASP's is usually about 0.3 eV narrower than our DFT code's.", "HSE06 with spin–orbit coupling isn't set up here for magnets.", "Coordinates of k are in the reciprocal axes of the conventional cell.", "The remaining notes are on the crystal's structure and ground state.", "r²SCAN can make the volume of a compound of divalent Eu 5% too small.", "r²SCAN puts europium's filled 4f states too high, so the real gap may be much wider than r²SCAN's.", "r²SCAN can choose the wrong magnetic order, or give one to a crystal that really has none."], "caution": "The crystal's structure or ground state is in some doubt; see the notes after the results.", "structure": {"cell": {"a": 5.782, "b": 8.197, "c": 5.841, "beta": 90.01}, "sites": [["Sr", "1a", 0, 0, 0], ["Sr", "1a", 0.4857, 0, 0.4982], ["Sr", "1b", 0.5003, 0.5, 0.5637], ["Eu", "1b", 0.9828, 0.5, 0.0706], ["Zr", "2c", 0.4921, 0.2506, 0.0309], ["Zr", "2c", 0.9938, 0.2505, 0.5319], ["O", "1a", 0.5687, 0, 0.0486], ["O", "1a", 0.917, 0, 0.5516], ["O", "1b", 0.0702, 0.5, 0.5074], ["O", "1b", 0.4103, 0.5, 0.0118], ["O", "2c", 0.2075, 0.2094, 0.2451], ["O", "2c", 0.2814, 0.2103, 0.7432], ["O", "2c", 0.7084, 0.2914, 0.3152], ["O", "2c", 0.781, 0.2934, 0.8181]], "relaxed_in": "r²SCAN", "starting_structure": "a guess, made by putting other elements into another crystal's structure, and relaxing or resizing it with learned potentials"}, "values": {"band_gap_eV": 1.96, "gap_type": "between opposite spins", "valence_top_at": "zone-boundary point k = (0, 0, 0.5)", "conduction_bottom_at": "Γ", "least_direct_gap_eV": 1.99, "least_direct_gap_at": "Γ", "band_gap_with_spin_orbit_eV": null}, "ground_state": {"method": "r²SCAN", "program": "our DFT code", "energy_above_hull_meV_per_atom": 1, "band_gap_eV": 0.42, "magnetic_order": "ferromagnetic", "kind_of_order_is_decided_in_this_method": false}, "notes_on_the_results": {"notes": ["The valence top is in the majority spin, and the conduction bottom in the other.", "The remaining notes are on the crystal's structure and ground state.", "The magnetic order is undecided, since the lowest states are too close to rank with confidence."]}, "run_times": {"this_property": ["Our DFT code, HSE06 single point with band energies (20 atoms, 24 k-points, bands at 8 k-points, spin-polarised): 1.7 min on 16 vCPUs (Intel Xeon)."]}}